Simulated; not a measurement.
{"material": "amorphous SiO₂/largely crystalline HfO₂ with an oxide layer of 75% Dy and 25% Zr", "family": "dipole layers between amorphous silica and largely crystalline hafnia", "design": {"dopant": "Dy", "codopant": "Zr", "share": 25}, "added_cations_1e14_per_cm2": {"Dy": 5.44, "Zr": 1.81}, "method": "Learned potentials made this structure. NEP89 quenched the two films, and PET-MAD relaxed them, and then, with every mass set to 25 u, melted the middle of the stack at 5000 K, held it at 3200 K for 4.5 ps, cooled it to 1400 K in 9 ps and then to 100 K, and relaxed it. r²SCAN in our DFT code at 500 eV (PAW, Γ point, dipole correction) then relaxed it for up to 12 steps, towards 0.12 eV/Å. Atoms tagged 0 stayed where the potentials put them, and those tagged 2 moved as one body. The undoped stacks' and crystalline oxides' values were calculated beforehand in our DFT code, with the same PAW files. A threshold shift is the vacuum step of a blank, which is the same stack with a layer of HfO₂, less this stack's. The learned potential is poor for open 4f shells, so it melted Y in place of Dy, and only the DFT relaxation tells the two apart. There Dy is trivalent, with its 4f electrons held in the core, so their levels are left out of the gap.", "check_against_measurements": "This method missed its check: for six elements, differences between mean shifts were 0.32 V off, where 0.25 was allowed and predicting no change gives 0.44. That supports a large change's direction, and not its size. The other quantities are unchecked. Measured with Dy alone, in other stacks: about −0.25 V from a 1 nm cap, of which an unknown share reached the interface (Van Elshocht et al., Journal of Vacuum Science and Technology B 27, 209, 2009). No measured shift was compared for Zr.", "limits": "There is no silicon channel, gate metal or fixed charge, and the layer was put at the interface by hand. The potentials have no explicit long-range electrostatics. PET-MAD's energies favour large dipoles more than r²SCAN's do, so it probably exaggerates differences between layers. The slab's free faces can set its gap. The melt's height is fixed by an assumed volume for each oxide, which the added thickness mostly repeats.", "note": "This is one small glass. Its step scatters from glass to glass by 0.6 to 1.2 V, depending on the layer, so only the mean of many is a prediction. A state's shares are as our DFT code divides it among the atoms, and another division would give other shares.", "caution": "Some of these results are doubtful; see the notes after them.", "zero_of_the_shifts": "The blank only adds HfO₂ to HfO₂, which should shift nothing, yet its vacuum step lies 0.26 ± 0.05 V from that of the stack with no layer, for an unknown cause. So the zero of these shifts is unsure by about that much, and those from the blank were mostly more negative than the measured ones.", "threshold_shift_of_all_cells_V": {"mean": -0.361, "standard_error": 0.074, "cells": 127, "mean_from_the_stack_with_no_layer": -0.1}, "r2SCAN": {"vacuum_step_hafnia_less_silica_eV": -1.831, "slab_gap_eV": 4.124, "highest_filled_state_shares": {"O": 0.95, "Si": 0.01, "Hf": 0.01, "Zr": 0.02, "Dy": 0.01}, "lowest_empty_state_shares": {"O": 0.41, "Si": 0.0, "Hf": 0.59, "Zr": 0.0, "Dy": 0.0}, "threshold_shift_V": 0.565, "largest_force_left_eV_per_angstrom": 0.216, "dopants": {"Dy": {"effective_coordination_number": 5.09, "oxygen_bond_angstrom": 2.258, "share_of_its_oxygens_on_Si": 0.52, "share_of_its_oxygens_on_Hf": 0.44}, "Zr": {"effective_coordination_number": 4.99, "oxygen_bond_angstrom": 2.072, "share_of_its_oxygens_on_Si": 0.36, "share_of_its_oxygens_on_Hf": 0.45}}, "Si_O_Si_bridges": 40, "oxygens_on_one_Si": 16, "O_O_bonds": 0}, "structure_from_the_learned_potentials": {"cell_angstrom": [10.5, 10.5, 29.0], "elements": "O O Si O O O O O O Si Si O Si Si Si O O O Si O O O Si O O O Si Si O O Si O O O Si O Si O O Si O O O O O Si O Si O Si Si O O Si Si Si O O O O O Si O O O O Si Si O O O O Hf O O Hf Hf O O Hf O O O Hf O O O O O O O O O Hf O O O Hf Hf O O Hf O Hf O O Hf O Hf O Hf O O O Hf O Hf Hf O O O O O Hf Hf O Hf Hf Hf Hf O O O O O O Hf O O O O Hf O O O O O O Zr Dy O Dy O O O O O Dy O O Dy Zr O Dy Dy", "tags": "011110111000001011111011111000010110111000100010011000110110111011010101211221211111222112112222112221111222212121111222221121121111112211222222111111111111111111111", "positions_angstrom": [[4.499, 5.243, 7.972], [1.884, 2.298, 9.582], [3.846, 2.138, 15.949], [6.368, 3.666, 12.815], [1.746, 8.099, 11.118], [5.368, 9.921, 7.801], [9.482, 3.99, 12.461], [8.075, 10.334, 10.586], [7.838, 7.739, 10.26], [0.792, 3.009, 8.622], [7.914, 2.068, 6.348], [8.447, 5.785, 8.481], [2.76, 0.124, 5.607], [0.438, 2.083, 5.837], [8.608, 6.315, 9.969], [2.792, 8.955, 5.194], [1.213, 4.692, 11.737], [7.998, 5.205, 10.953], [0.297, 7.51, 11.499], [10.171, 6.633, 10.276], [2.083, 0.267, 11.386], [0.823, 3.657, 5.452], [3.852, 6.232, 16.867], [6.706, 0.926, 12.595], [9.85, 8.811, 11.736], [8.114, 2.4, 10.98], [1.799, 1.82, 11.135], [3.788, 9.513, 7.995], [1.086, 4.467, 7.903], [6.609, 2.054, 5.342], [2.963, 7.455, 6.025], [5.655, 4.472, 10.325], [4.731, 3.863, 5.717], [8.42, 6.892, 15.21], [4.56, 5.482, 9.61], [4.02, 1.155, 5.189], [2.795, 4.423, 11.615], [9.018, 1.868, 15.806], [5.249, 8.066, 14.073], [8.201, 5.135, 7.024], [9.337, 1.757, 5.594], [6.716, 5.608, 6.455], [0.254, 1.94, 11.646], [8.079, 3.522, 7.052], [2.84, 0.066, 7.226], [6.01, 0.874, 8.217], [6.05, 1.139, 9.829], [5.057, 2.26, 5.875], [9.622, 5.495, 6.254], [9.606, 2.983, 11.152], [6.584, 4.753, 11.629], [3.342, 8.028, 7.502], [1.396, 0.926, 5.147], [5.08, 5.308, 6.442], [2.781, 9.365, 11.024], [0.204, 4.961, 12.971], [7.493, 1.018, 7.538], [3.891, 9.144, 12.165], [3.135, 4.884, 10.101], [1.676, 6.366, 6.042], [4.868, 6.95, 10.248], [7.153, 1.097, 11.059], [10.03, 3.359, 9.611], [4.261, 6.503, 5.644], [3.444, 9.543, 9.57], [0.085, 6.627, 12.865], [0.707, 5.04, 6.391], [8.314, 8.929, 11.286], [0.707, 1.94, 7.419], [2.567, 1.195, 15.627], [5.08, 1.998, 7.488], [6.201, 6.067, 12.54], [9.101, 4.656, 22.314], [7.466, 7.49, 17.888], [5.744, 9.159, 16.357], [3.849, 2.069, 23.419], [7.349, 2.07, 23.421], [5.418, 4.818, 20.19], [5.598, 6.018, 23.794], [9.095, 8.925, 18.245], [0.552, 2.352, 17.76], [5.632, 7.377, 19.785], [3.836, 5.01, 18.07], [7.5, 6.289, 19.734], [0.345, 8.792, 22.038], [9.102, 3.214, 23.843], [3.849, 8.792, 22.035], [3.862, 2.388, 17.731], [7.355, 10.077, 18.347], [3.853, 6.07, 21.836], [7.053, 2.298, 17.991], [2.101, 10.13, 20.134], [7.344, 8.791, 22.036], [9.094, 9.904, 22.321], [7.347, 6.072, 21.836], [9.095, 0.77, 23.794], [2.195, 4.82, 20.164], [0.314, 6.261, 19.649], [5.597, 9.908, 22.324], [7.354, 3.542, 22.028], [2.098, 3.211, 23.837], [0.306, 1.083, 19.733], [5.474, 2.154, 19.937], [3.821, 0.886, 19.724], [9.15, 5.02, 20.169], [0.35, 6.072, 21.834], [5.602, 4.658, 22.312], [5.598, 0.773, 23.8], [0.346, 7.315, 23.424], [9.143, 10.216, 20.152], [3.848, 7.316, 23.424], [3.871, 10.04, 18.219], [9.093, 8.46, 23.848], [5.563, 10.143, 20.157], [7.409, 5.726, 16.416], [2.625, 6.253, 15.897], [5.565, 3.565, 18.545], [0.348, 2.069, 23.418], [2.097, 6.016, 23.79], [3.852, 3.54, 22.026], [2.098, 0.769, 23.791], [0.345, 0.821, 21.835], [6.785, 4.081, 15.51], [7.346, 1.033, 19.701], [7.344, 7.316, 23.425], [7.076, 4.899, 18.297], [2.104, 3.631, 18.445], [2.097, 9.903, 22.319], [2.058, 8.87, 18.3], [3.866, 6.311, 19.815], [9.126, 7.509, 19.828], [2.13, 2.162, 19.834], [0.383, 10.232, 18.222], [0.308, 7.639, 17.965], [3.855, 0.821, 21.837], [2.097, 8.459, 23.847], [5.676, 8.904, 18.34], [2.117, 7.394, 19.819], [7.345, 0.822, 21.838], [0.35, 3.541, 22.024], [5.594, 8.463, 23.853], [2.101, 4.655, 22.312], [9.098, 6.018, 23.792], [5.6, 3.216, 23.839], [2.881, 2.787, 11.88], [3.847, 3.64, 15.458], [3.835, 7.513, 17.922], [0.882, 5.119, 18.02], [8.969, 2.987, 17.424], [7.008, 2.231, 14.343], [9.2, 4.843, 16.784], [0.367, 6.165, 15.986], [3.576, 5.28, 12.69], [9.103, 2.156, 19.45], [7.333, 8.734, 12.572], [5.129, 1.282, 15.374], [2.029, 9.199, 16.289], [3.991, 9.651, 15.198], [9.197, 9.464, 16.256], [0.526, 4.68, 14.494], [0.453, 0.504, 16.163], [5.472, 7.872, 12.063], [5.32, 6.165, 16.221], [7.403, 8.704, 14.893], [4.959, 5.05, 14.22]]}, "structure_after_r2SCAN": {"cell_angstrom": [10.5, 10.5, 29.0], "elements": "O O Si O O O O O O Si Si O Si Si Si O O O Si O O O Si O O O Si Si O O Si O O O Si O Si O O Si O O O O O Si O Si O Si Si O O Si Si Si O O O O O Si O O O O Si Si O O O O Hf O O Hf Hf O O Hf O O O Hf O O O O O O O O O Hf O O O Hf Hf O O Hf O Hf O O Hf O Hf O Hf O O O Hf O Hf Hf O O O O O Hf Hf O Hf Hf Hf Hf O O O O O O Hf O O O O Hf O O O O O O Zr Dy O Dy O O O O O Dy O O Dy Zr O Dy Dy", "tags": "011110111000001011111011111000010110111000100010011000110110111011010101211221211111222112112222112221111222212121111222221121121111112211222222111111111111111111111", "positions_angstrom": [[4.499, 5.243, 7.972], [1.836, 2.224, 9.582], [3.986, 2.022, 15.579], [6.36, 3.565, 12.61], [1.725, 8.094, 11.253], [5.368, 9.921, 7.801], [9.508, 3.908, 12.494], [8.228, 10.23, 10.509], [7.904, 7.614, 10.177], [0.792, 3.009, 8.622], [7.914, 2.068, 6.348], [8.447, 5.785, 8.481], [2.76, 0.124, 5.607], [0.438, 2.083, 5.837], [8.711, 6.217, 9.962], [2.792, 8.955, 5.194], [1.236, 4.524, 11.634], [8.16, 5.013, 10.866], [0.306, 7.426, 11.621], [10.246, 6.566, 10.362], [1.909, 0.176, 11.374], [0.823, 3.657, 5.452], [4.047, 6.231, 16.427], [7.008, 0.78, 12.587], [9.688, 8.581, 11.953], [8.13, 2.342, 10.874], [1.72, 1.736, 11.118], [3.788, 9.513, 7.995], [1.086, 4.467, 7.903], [6.609, 2.054, 5.342], [2.963, 7.455, 6.025], [5.776, 4.455, 10.133], [4.731, 3.863, 5.717], [8.415, 7.104, 14.585], [4.527, 5.346, 9.568], [4.02, 1.155, 5.189], [2.821, 4.222, 11.53], [9.127, 2.001, 15.412], [4.79, 7.531, 13.777], [8.201, 5.135, 7.024], [9.337, 1.757, 5.594], [6.716, 5.608, 6.455], [0.185, 1.883, 11.631], [8.079, 3.522, 7.052], [2.84, 0.066, 7.226], [6.01, 0.874, 8.217], [6.103, 1.024, 9.848], [5.057, 2.26, 5.875], [9.622, 5.495, 6.254], [9.585, 2.977, 11.119], [6.684, 4.643, 11.454], [3.342, 8.028, 7.502], [1.396, 0.926, 5.147], [5.08, 5.308, 6.442], [2.747, 9.367, 11.036], [0.326, 4.759, 12.942], [7.493, 1.018, 7.538], [3.902, 9.285, 12.167], [3.184, 4.562, 10.0], [1.676, 6.366, 6.042], [4.643, 6.841, 10.18], [7.285, 0.977, 11.007], [10.04, 3.379, 9.602], [4.261, 6.503, 5.644], [3.415, 9.517, 9.58], [0.303, 6.463, 12.961], [0.707, 5.04, 6.391], [8.249, 8.801, 11.215], [0.707, 1.94, 7.419], [2.632, 1.227, 15.226], [5.08, 1.998, 7.488], [6.343, 6.006, 12.273], [9.278, 4.677, 21.741], [7.691, 7.537, 17.403], [5.916, 9.04, 15.744], [4.026, 2.09, 22.846], [7.526, 2.091, 22.848], [5.627, 4.875, 19.621], [5.775, 6.039, 23.221], [9.3, 8.994, 17.786], [0.641, 2.483, 17.289], [5.799, 7.412, 19.193], [3.984, 5.007, 17.604], [7.686, 6.308, 19.188], [0.522, 8.814, 21.465], [9.279, 3.235, 23.27], [4.026, 8.813, 21.462], [3.975, 2.317, 17.326], [7.513, 10.109, 17.753], [4.03, 6.091, 21.263], [7.168, 2.309, 17.383], [2.284, 10.181, 19.563], [7.52, 8.812, 21.463], [9.27, 9.926, 21.748], [7.524, 6.093, 21.263], [9.271, 0.791, 23.221], [2.344, 4.862, 19.634], [0.504, 6.304, 19.1], [5.774, 9.929, 21.751], [7.53, 3.563, 21.455], [2.275, 3.232, 23.264], [0.455, 1.177, 19.163], [5.656, 2.219, 19.368], [3.986, 0.929, 19.14], [9.365, 5.042, 19.603], [0.526, 6.093, 21.261], [5.778, 4.679, 21.74], [5.775, 0.794, 23.227], [0.523, 7.336, 22.851], [9.321, 10.252, 19.569], [4.024, 7.337, 22.851], [4.054, 10.058, 17.638], [9.27, 8.481, 23.275], [5.732, 10.186, 19.576], [7.671, 5.933, 15.918], [2.902, 6.123, 15.378], [5.748, 3.64, 17.966], [0.524, 2.09, 22.845], [2.274, 6.037, 23.217], [4.028, 3.561, 21.453], [2.274, 0.79, 23.218], [0.522, 0.842, 21.262], [7.128, 4.17, 15.194], [7.466, 1.084, 19.103], [7.521, 7.337, 22.852], [7.39, 4.838, 17.812], [2.254, 3.657, 17.92], [2.274, 9.924, 21.746], [2.22, 8.924, 17.748], [4.02, 6.358, 19.278], [9.308, 7.55, 19.333], [2.266, 2.209, 19.331], [0.578, 10.328, 17.661], [0.469, 7.709, 17.456], [4.032, 0.842, 21.264], [2.274, 8.48, 23.274], [5.844, 8.925, 17.75], [2.283, 7.454, 19.298], [7.522, 0.843, 21.264], [0.526, 3.562, 21.451], [5.771, 8.484, 23.28], [2.278, 4.676, 21.74], [9.274, 6.039, 23.219], [5.777, 3.237, 23.266], [2.86, 2.609, 11.89], [4.238, 3.533, 15.159], [3.947, 7.543, 17.402], [1.163, 5.232, 17.48], [9.043, 3.24, 16.963], [7.051, 2.238, 14.225], [9.451, 5.146, 16.36], [0.701, 6.3, 15.491], [3.626, 5.172, 12.483], [9.202, 2.214, 18.91], [7.07, 8.699, 12.325], [5.219, 1.101, 15.047], [2.167, 9.084, 15.736], [4.025, 9.511, 14.624], [9.424, 9.569, 15.766], [0.78, 4.426, 14.412], [0.504, 0.707, 15.628], [5.288, 7.683, 11.908], [5.568, 6.119, 15.978], [7.709, 9.046, 14.494], [5.095, 5.128, 13.951]]}, "notes_on_the_results": {"known_limit": "Where our DFT code holds a lanthanide's 4f shell in the core, it uses pslibrary's PAW files with an added f projector. That projector was set by agreement with VASP, so a repeat in VASP isn't wholly independent. "}, "run_times": ["melt and quench of 2 cells with the learned potential PET-MAD, 64 runs (165 atoms): 3,005 to 5,240 s each on 4 vCPUs (AMD EPYC).", "r²SCAN relaxation in our DFT code, 128 runs (165 atoms): 149 to 958 s each on 16 vCPUs (AMD EPYC, Intel Xeon).", "HSE06 single point in our DFT code, 4 runs (165 atoms): 611 to 1,019 s each on 16 vCPUs (AMD EPYC, Intel Xeon)."]}